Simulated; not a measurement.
{"formula": "Ag4Au4Sn", "space_group": "I4/mmm", "property": "relaxed structure and formation energy", "method": {"name": "r²SCAN", "program": "dft", "known_error": "On alloys and other crystals with few anions or none in our tests, it missed measured formation enthalpies by 0.05 eV per atom and volumes by 1.5% on average. Its competing phases and elements may have used any of our builds. Put on one zero, their energies agreed within 0.13 meV per atom in nine of ten, but about one magnetic run in fifty ended in another state."}, "notes": ["A learned potential took the relaxation's first steps, and DFT finished it. No distortion of lower symmetry was looked for, except any that an order of spins or orbitals brings, so the crystal may be unstable against one.", "The values with spin–orbit coupling rest on a further run, with no atom moved. All the others leave it out.", "The hull is built from a list of measured and predicted phases of these elements, in the same method. Most of those were relaxed by a learned potential and then loosely by DFT, which in a few left the potential's cell as it was.", "In our tests the cohesive energies of 22 transition metals missed by 0.4 eV per atom on average, and a compound carries its elements' errors in proportion.", "The states at the Fermi level are averaged over about 0.1 eV.", "The formation energy is relative to fcc Ag, fcc Au and grey Sn.", "r²SCAN puts grey tin, the reference for Sn, about 0.1 eV per atom too far below white tin, the metal (against the real difference in Mehl et al., arXiv:2010.07168). So a metal's formation energy can be about 0.1 eV too high for each Sn atom, as our fit to measured intermetallics also finds, with a wide scatter. That changes its energy above the hull only where elemental Sn is a competing phase."], "values": {"formation_energy_eV_per_atom": -0.04, "energy_above_hull_meV_per_atom": 47, "cohesive_energy_eV_per_atom": 3.2, "band_gap_eV": 0.0, "states_at_fermi_level_per_eV_per_atom": 0.27, "unenhanced_sommerfeld_coefficient_mJ_per_K2_per_mol_of_atoms": 0.63, "density_g_per_cm3": 13.72, "volume_Å3_per_atom": 18.0, "magnetic_order": "none", "formation_energy_with_spin_orbit_eV_per_atom": -0.035, "band_gap_with_spin_orbit_eV": 0.0, "states_at_fermi_level_with_spin_orbit_per_eV_per_atom": 0.27, "dimensions_of_bonding": 3, "is_polar": false, "nearest_neighbours_Å": {"Ag–Au": 2.88, "Au–Sn": 2.9}, "neighbours": {"Ag": "6 Au (2 at 2.88 and 4 at 2.97 Å), 4 Ag at 2.93 Å and 2 Sn at 2.98 Å [cuboctahedron]", "Au": "6 Ag (2 at 2.88 and 4 at 2.97 Å), 5 Au (1 at 2.89 and 4 at 2.96 Å) and 1 Sn at 2.90 Å [cuboctahedron]", "Sn": "4 Au at 2.90 Å and 8 Ag at 2.98 Å [cuboctahedron]"}, "lowest_mixture_of_other_formulas": [{"formula": "Ag4Au3", "space_group": "Immm", "share_of_atoms": 0.778, "formation_energy_eV_per_atom": -0.074, "structure_is_from": "Alexandria"}, {"formula": "AuSn", "space_group": "P6_3/mmc", "share_of_atoms": 0.222, "formation_energy_eV_per_atom": -0.13, "structure_is_from": "the Materials Project"}], "energy_above_that_mixture_meV_per_atom": 47}, "structure": {"cell": {"a": 8.686, "c": 4.294}, "sites": [["Ag", "8h", 0.3313, 0.3313, 0], ["Au", "8i", 0.3336, 0, 0], ["Sn", "2a", 0, 0, 0]], "relaxed_in": "r²SCAN", "before_relaxation": {"source": "a calculated one from the Alexandria database", "space_group": "I4/mmm", "cell": {"a": 8.783, "c": 4.326}, "sites": [["Ag", "8h", 0.3311, 0.3311, 0], ["Au", "8i", 0.3336, 0, 0], ["Sn", "2a", 0, 0, 0]]}}, "notes_on_the_results": {"notes": ["Another structure of this formula, one from Alexandria in space group I4/mmm too but with its atoms arranged differently, lies 8 meV per atom below the crystal. That structure has a formation energy of −0.048 eV per atom and 18.1 Å³ per atom, and is listed with 9 atoms in its primitive cell. On its own mesh of k-points, that structure's gap is zero in r²SCAN.", "No lower state came from starting with parallel spins."]}, "run_times": {"relaxation_and_ground_state": ["The learned potential PET-MAD, first guess at the structure, which DFT may not use (9 atoms): 15 s on 4 vCPUs (AMD EPYC).", "r²SCAN single point, 5 runs (9 atoms): from 11 s (192 k-points, light settings) to 27 s (648 k-points) on 4 vCPUs (Intel Xeon), summing to 92 s.", "r²SCAN relaxation, 2 runs (9 atoms, 6 steps): 16 s (320 k-points) and 16 s (648 k-points) on 16 vCPUs (Intel Xeon).", "r²SCAN single point with band energies (9 atoms, 320 k-points, bands at 145 k-points): 18 s on 16 vCPUs (Intel Xeon).", "r²SCAN single point with density of states (9 atoms, 192 k-points, 1,536-point k-mesh for the density of states): 38 s on 4 vCPUs (Intel Xeon).", "r²SCAN+SOC single point with density of states (9 atoms, 192 k-points, 1,536-point k-mesh for the density of states): 34 s on 16 vCPUs (Intel Xeon).", "Together these used 32 vCPU-minutes."]}}